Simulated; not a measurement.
{"formula": "TlBiCuCl6", "space_group": "C2", "property": "electric field gradients and quadrupole couplings", "method": {"name": "r²SCAN+U+rVV10 (U = 3 eV on Cu)", "program": "dft", "known_error": "In our tests on 74 crystals, none a known magnet or with a U, 83 quadrupole couplings lay typically 10% from the measured ones, but small ones can be far off, and in four salts with nearly degenerate d orbitals Fe's Mössbauer splittings were mostly 1.6 to 3 times too large."}, "notes": ["The gradients are for atoms at rest. Vzz is the tensor's principal value of largest size. A coupling is the size of eQVzz/h, for the isotope's tabulated quadrupole moment Q (Stone, IAEA, INDC(NDS)-0833, 2021, and for Bi arXiv:2503.19488). A site's number counts its element's sites in the structure's order. The gradients are calculated with harder PAW data than usual, which can change the gradients at elements other than Bi by about a tenth.", "Spin–orbit coupling is left out, which can move the gradients at and beside Tl and Bi. In our tests it moved some heavy elements' by next to nothing, and Bi's in Bi₂Se₃ by over half.", "The gradients are those of the magnetic state, whose order, uneven filling of the orbitals or slight distortion can give a site a gradient or an asymmetry that the structure's symmetry forbids. Where it makes a site's atoms differ, the largest is given. An NQR line leaves out the hyperfine field of that order, which would split it.", "The remaining notes are on the crystal's structure and ground state.", "In our tests on five chlorides and bromides, the gap in r²SCAN with a U was up to 1.5 eV too narrow.", "r²SCAN+U+rVV10 can choose the wrong magnetic order, or give one to a crystal that really has none.", "Where Cu is beyond divalent, the gap and the moments can be false: r²SCAN with a U gave both to LaCuO₃, whose films are paramagnetic metals (Wang et al., arXiv:2504.07369, 2025)."], "caution": "Some of these results are doubtful; see the notes after them.", "structure": {"cell": {"a": 6.94, "b": 11.356, "c": 6.706, "beta": 94.35}, "sites": [["Tl", "2a", 0, 0, 0], ["Bi", "2b", 0, 0.6653, 0.5], ["Cu", "2b", 0, 0.3231, 0.5], ["Cl", "4c", 0.1263, 0.4645, 0.7176], ["Cl", "4c", 0.1665, 0.1804, 0.6922], ["Cl", "4c", 0.1888, 0.8069, 0.7541]], "relaxed_in": "r²SCAN+U+rVV10 (U = 3 eV on Cu)", "starting_structure": "a calculated one from the Alexandria database"}, "values": {"sites": {"Tl": {"Vzz_1e21_V_per_m2": -1.61, "asymmetry": 0.89}, "Bi": {"Vzz_1e21_V_per_m2": 12.8, "asymmetry": 0.53, "Vzz_axis": "towards a neighbouring Cl", "isotope": "209Bi", "quadrupole_coupling_size_MHz": 130, "highest_NQR_line_MHz": 21.2}, "Cu": {"Vzz_1e21_V_per_m2": -15.2, "asymmetry": 0.02, "isotope": "63Cu", "quadrupole_coupling_size_MHz": 81.1, "highest_NQR_line_MHz": 40.5}, "Cl1": {"Vzz_1e21_V_per_m2": 10.1, "asymmetry": 0.99, "isotope": "35Cl", "quadrupole_coupling_size_MHz": 19.9, "highest_NQR_line_MHz": 11.5}, "Cl2": {"Vzz_1e21_V_per_m2": -12.6, "asymmetry": 0.51, "isotope": "35Cl", "quadrupole_coupling_size_MHz": 24.9, "highest_NQR_line_MHz": 13.0}, "Cl3": {"Vzz_1e21_V_per_m2": 10.2, "asymmetry": 0.38, "isotope": "35Cl", "quadrupole_coupling_size_MHz": 20.1, "highest_NQR_line_MHz": 10.3}}}, "ground_state": {"method": "r²SCAN+U+rVV10", "program": "dft", "energy_above_hull_meV_per_atom": 54, "magnetic_order": "antiferromagnetic"}, "notes_on_the_results": {"notes": ["By Löwdin's projections, Bi's p orbital along the axis of Vzz holds 0.59 electrons, and the two across it 0.62 each on average. These counts move charge from anions to cations, so they compare only between sites with like neighbours, and to about 0.03 electron. In our tests an imbalance of under 0.2 electron followed the gradient poorly.", "Where the asymmetry is near 1, Vzz's sign and axis say little.", "The remaining notes are on the crystal's structure and ground state.", "The electrons with a U may settle in several states, and this is the lowest that a search found in this cell."]}, "run_times": {"this_property": ["r²SCAN+U+rVV10 single point with electric field gradients (18 atoms, 90 k-points, spin-polarised, 800 eV cutoff): 2.4 min on 16 vCPUs (AMD EPYC).", "r²SCAN+U+rVV10 single point (18 atoms, 90 k-points, spin-polarised): 2.0 min on 16 vCPUs (Intel Xeon).", "Together these used 71 vCPU-minutes."]}}